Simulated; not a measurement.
{"formula": "MnAuI6", "space_group": "C2/m", "property": "band gap", "method": {"name": "HSE06, without phonons or spin–orbit coupling", "program": "dft", "known_error": "In our tests HSE06 left no gap in two magnets that are measured to have one of about 1 eV or more."}, "notes": ["The calculation keeps the crystal's symmetry, so it could miss a gap that needs orbitals or charges to order, or atoms to pair.", "The remaining notes are on the crystal's structure and ground state.", "r²SCAN+U+rVV10 can choose the wrong magnetic order, or give one to a crystal that really has none."], "caution": "The crystal's structure or ground state is in some doubt; see the notes after the results.", "values": {"band_gap_eV": 0.0, "sizes_of_the_largest_moments_within_atomic_spheres_μB": {"Mn": 4.34, "I": 0.13}}, "structure": {"cell": {"a": 9.041, "b": 8.869, "c": 7.751, "beta": 101.63}, "sites": [["Mn", "2a", 0, 0, 0], ["Au", "2c", 0, 0, 0.5], ["I", "4i", 0.2945, 0, 0.9677], ["I", "8j", 0.0762, 0.2131, 0.2919]], "relaxed_in": "r²SCAN+U+rVV10 (U = 1.7 eV on Mn)", "starting_structure": "a calculated one from the Alexandria database"}, "ground_state": {"method": "r²SCAN+U+rVV10", "program": "dft", "energy_above_hull_meV_per_atom": 93, "band_gap_eV": 0.0, "band_gap_with_spin_orbit_eV": 0.0, "magnetic_order": "ferromagnetic"}, "notes_on_the_results": {"notes": ["It isn't counted as a half-metal in HSE06: the minority spin has a gap of 1.41 eV, but the Fermi level lies at or beyond its lower edge.", "The remaining notes are on the crystal's structure and ground state.", "The crystal comes out as a metal with its U, which suits insulators: a U favours moments, and an order of charges or orbitals that would open a gap can be missed."]}, "run_times": {"this_property": ["HSE06 single point with band energies, 2 runs (8 atoms, 45 k-points, bands at 15 k-points, spin-polarised): 32 to 41 s each on 16 vCPUs (AMD EPYC).", "PBEsol+U single point, 2 runs (8 atoms, 12 k-points, spin-polarised): 8 to 9 s each on 4 vCPUs (Intel Xeon).", "PBEsol+U search for the lowest filling of the orbitals (8 atoms, 12 k-points, spin-polarised, light settings): 11 s on 4 vCPUs (Intel Xeon).", "Together these used 21 vCPU-minutes."]}}